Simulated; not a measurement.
{"formula": "Cd2SiO4", "space_group": "Fddd", "property": "relaxed structure and ground state", "method": {"name": "r²SCAN0", "program": "dft", "in_general": "The crystal is relaxed with density functional theory in a plane-wave PAW code, using r²SCAN0, a hybrid of r²SCAN with a quarter of exact exchange, with spin. DFT starts from a learned potential's guess (PET-MAD or PET-OMat) where that lies near the starting structure, and from the starting structure too where the guess goes far. A few collinear magnetic orders are tried wherever a moment survives, and the relaxation keeps the starting symmetry unless such an order lowers it. All this is at 0 K, for perfectly ordered crystals, without zero-point energy, spin–orbit coupling, a Hubbard U or long-range dispersion forces. Here r²SCAN relaxes each crystal first and searches its magnetic orders. r²SCAN0 then relaxes it again on a coarser k-mesh, and its energy is corrected to the usual mesh by the change that r²SCAN shows between the two. In HSE06, where we tested it, that leaves an error of about 2 meV per atom in an insulator, and up to 20 in a metal. Where both functionals give a crystal no moments and a gap of over 0.15 eV, and r²SCAN shows that the coarser mesh displaces its structure, that is corrected in the same way.", "caveats": ["Here k is in the reciprocal axes of the conventional cell. r²SCAN0 is meant for wide gaps. In our tests, those that it put under 5 eV were 0.8 eV too wide on average."]}, "structure": {"origin_choice": 2, "cell": {"a": 5.989, "b": 9.766, "c": 11.786}, "sites": [["Cd", "16f", 0.125, 0.4401, 0.125], ["Si", "8a", 0.125, 0.125, 0.125], ["O", "32h", 0.0305, 0.2711, 0.4486]], "relaxed_in": "r²SCAN0", "starting_structure": "a calculated one from the Materials Project", "before_relaxation": {"space_group": "Fddd", "origin_choice": 2, "cell": {"a": 6.018, "b": 9.836, "c": 11.923}, "sites": [["Cd", "16f", 0.125, 0.4408, 0.125], ["Si", "8a", 0.125, 0.125, 0.125], ["O", "32h", 0.0307, 0.2712, 0.4487]]}}, "values": {"volume_Å3_per_atom": 12.31, "density_g_per_cm3": 6.11, "formation_energy_eV_per_atom": -2.109, "band_gap_eV": 4.4, "least_direct_gap_eV": 4.51, "magnetic_order": "none"}, "notes_on_the_results": {"notes": ["Relaxed Cd₂SiO₄: space group Fddd, 14 atoms in the primitive cell, 12.31 Å³ per atom, 6.11 g/cm³", "Neighbours: Cd has 6 O (2 at 2.19, 2 at 2.37 and 2 at 2.42 Å) [distorted CdO₆ trigonal prism]. Si has 4 O at 1.63 Å [SiO₄ tetrahedron, angles 103 to 116°]. O has 1 Si at 1.63 Å and 3 Cd (1 at 2.19, 1 at 2.37 and 1 at 2.42 Å). The shortest Cd–Si distance is 3.08 Å and Cd–Cd 3.25 Å.", "Formation energy: −2.109 eV per atom, from hcp Cd (space group P6_3/mmc), Si (space group Fd-3m) and O₂ molecules.", "Magnetism: no moments.", "r²SCAN had relaxed the crystal to 12.51 Å³ per atom.", "Band gap (r²SCAN0): 4.40 eV, indirect, from a point near k = (0, 0, 0.67) to Γ. The least direct gap is 4.51 eV, at Γ. On this structure r²SCAN's gap is 2.27 eV, and its least direct gap is 2.38 eV. Here k is in the reciprocal axes of the conventional cell. r²SCAN0 is meant for wide gaps. In our tests, those that it put under 5 eV were 0.8 eV too wide on average."]}, "run_times": {"this_calculation": ["r²SCAN single point, 3 runs (14 atoms): from 6 s (32 k-points) to 14 s (63 k-points, spin-polarised) on 4 vCPUs (Intel Xeon), summing to 32 s.", "r²SCAN single point (14 atoms, 245 k-points): 3 s on one H100 GPU.", "r²SCAN relaxation (14 atoms, 63 k-points, 5 steps): 9 s on 4 vCPUs (AMD EPYC 9R45).", "r²SCAN0 relaxation (14 atoms, 32 k-points, 7 steps): 65 s on 16 vCPUs (Intel Xeon).", "r²SCAN single point with band energies (14 atoms, 63 k-points, bands at 89 k-points): 6 s on 16 vCPUs (Intel Xeon).", "r²SCAN single point with band energies (14 atoms, 63 k-points, bands at 12 k-points): 6 s on 4 vCPUs (Intel Xeon).", "r²SCAN0 single point (14 atoms, 63 k-points): 11 s on 16 vCPUs (AMD EPYC).", "Together these used 25 vCPU-minutes and 3 s of an H100."]}}